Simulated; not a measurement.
{"material": "amorphous Zn₅₄Ga₂₉Al₁₇ oxide", "nominal_atomic_percent": {"Al": 7.62, "Ga": 13.0, "O": 55.16, "Zn": 24.22}, "how_its_cells_were_made": "The learned potential PET-MAD-S 1.6 cooled 6 melts of about 97 atoms (starting temperature 3000 to 3700 K) at 66 to 230 K/ps, with its pressure corrected to DFT's, to 45% of their starting temperature, and then to 300 K in a few ps. VASP, in r²SCAN+rVV10 without spin, then relaxed each glass's atoms and volume at 0 K. Springs kept the hot anions from pairing. So fast a quench leaves more disorder than a real glass has, and the composition may really crystallise or unmix.", "cell": "Number 4 of 6. One cell's values scatter about the glass's.", "atoms_in_the_cell": {"Al": 7, "Ga": 13, "O": 54, "Zn": 24}, "structure": {"method": "A learned potential's quench, last relaxed in r²SCAN+rVV10 by our DFT code.", "cubic_cell_side_angstrom": 10.475, "positions_angstrom": {"Al": [[4.09, 0.67, 7.42], [8.47, 8.53, 4.39], [0.69, 7.09, 9.69], [4.78, 1.93, 1.99], [8.71, 5.49, 0.48], [4.58, 3.61, 7.72], [9.79, 1.6, 8.78]], "Ga": [[5.42, 7.94, 3.75], [1.32, 6.62, 3.94], [1.3, 1.26, 6.13], [4.13, 4.85, 3.44], [0.81, 9.79, 3.96], [1.9, 2.89, 3.72], [7.32, 0.53, 2.32], [4.79, 6.09, 6.13], [2.94, 5.94, 8.39], [2.05, 2.15, 9.44], [4.17, 4.3, 0.29], [2.03, 10.22, 1.15], [9.96, 6.94, 6.69]], "O": [[2.39, 6.73, 9.9], [8.31, 2.94, 4.81], [7.23, 7.38, 3.86], [7.62, 0.59, 6.63], [2.59, 10.27, 6.94], [6.24, 6.61, 7.12], [5.48, 8.07, 1.95], [7.92, 1.52, 9.44], [0.52, 3.16, 2.49], [5.17, 10.02, 8.21], [8.53, 4.94, 2.15], [10.0, 8.36, 3.58], [7.75, 10.14, 4.07], [1.56, 4.84, 7.9], [0.88, 3.03, 5.39], [1.95, 8.35, 4.42], [4.82, 9.31, 4.83], [2.21, 0.33, 9.91], [4.84, 1.39, 5.93], [8.78, 8.24, 6.1], [0.41, 8.57, 0.12], [7.44, 8.88, 9.04], [6.26, 3.59, 7.23], [7.68, 4.62, 9.87], [8.62, 7.2, 0.64], [5.89, 1.44, 3.36], [2.15, 1.04, 4.42], [4.11, 5.5, 1.67], [8.29, 9.71, 1.42], [1.04, 1.72, 7.9], [9.27, 2.88, 7.66], [5.42, 3.09, 0.82], [3.5, 0.71, 2.03], [0.61, 0.09, 2.26], [4.38, 6.61, 4.41], [10.37, 5.49, 10.22], [0.13, 2.34, 10.16], [2.93, 8.73, 1.54], [0.29, 5.99, 5.33], [10.43, 0.14, 5.43], [3.57, 7.17, 7.13], [3.77, 2.17, 8.34], [8.33, 2.03, 1.84], [1.07, 6.36, 2.11], [9.86, 10.31, 8.63], [3.89, 4.49, 6.37], [3.69, 3.02, 3.08], [5.86, 4.51, 4.14], [2.49, 3.52, 0.16], [9.07, 5.44, 7.28], [2.34, 4.96, 4.07], [5.9, 0.51, 0.95], [0.49, 7.71, 8.04], [4.41, 4.87, 9.0]], "Zn": [[8.81, 1.09, 5.13], [6.24, 10.47, 5.47], [9.08, 9.29, 10.17], [1.26, 9.74, 8.48], [10.26, 4.37, 8.58], [1.09, 4.52, 1.16], [7.23, 5.51, 3.38], [3.99, 0.61, 4.13], [10.16, 7.85, 1.77], [4.59, 9.63, 1.3], [7.21, 8.11, 1.37], [6.54, 0.1, 9.61], [7.26, 5.19, 8.03], [3.09, 8.63, 5.94], [1.87, 4.64, 6.01], [9.57, 3.92, 5.98], [7.4, 2.19, 7.68], [5.91, 8.26, 7.97], [6.13, 2.8, 4.96], [9.09, 3.37, 3.09], [7.31, 2.88, 0.26], [10.2, 1.58, 1.4], [2.9, 6.92, 1.3], [8.51, 9.53, 7.47]]}}, "density": {"method": "The volume that VASP's r²SCAN+rVV10 gave after the learned potential's quench.", "known_error": "It was 4% from the measured density (root mean square) in 45 oxide glasses and dense films.", "g_per_cm3": 5.1}, "thermal_conductivity": {"method": "Calculated by the harmonic theory of Allen and Feldman, in r²SCAN+rVV10 without spin, by our plane-wave PAW DFT code. That relaxed the cell's atoms again at its volume, to 0.003 eV/Å, and found its force constants by perturbation theory, at 500 eV and Γ. They were interpolated to 4×4×4 wavevectors, with the long-ranged forces of the Born charges. A mode's diffusivity sums its couplings to the others by the heat flux, and we gave that sum's delta function a Gaussian's standard deviation of 1.1 meV, which is four spacings of the lower half of the modes. The modes have Bose–Einstein statistics, and the structure is frozen at every temperature. Anharmonicity, the long free paths of sound waves, any electrons' heat and a film's interfaces are left out.", "known_error": "It usually reads low, and it failed its check on films. For about 55 bulk oxide glasses at room temperature, it gave a median 0.8 of the measured value, and 0.65 to 1.1 for eight in ten. About a quarter of those were measured as diffusivities, which we multiplied by our own heat capacities. For 19 oxide and nitride films the median was 0.8 too, but that range was 0.5 to 1.6, and it predicted the changes between one laboratory's films no better than assuming none. In–Zn and In–Ga–Zn oxides read 0.45 to 0.75, and no oxide of Hf or Zr could be checked. Other temperatures are nearly unchecked, and the cold values can be much lower still, as Si₃N₄'s was at 100 K.", "at_300_k_w_per_m_k": 0.802, "along_x_y_and_z_at_300_k_w_per_m_k": [0.766, 0.81, 0.83], "by_temperature_w_per_m_k": {"100 K": 0.457, "150 K": 0.597, "200 K": 0.691, "250 K": 0.756, "300 K": 0.802, "400 K": 0.859, "500 K": 0.891, "600 K": 0.91}}, "dielectric_response": {"method": "Perturbation theory in r²SCAN+rVV10 by our DFT code, on a shifted 2×2×2 mesh, with the ions' part from the harmonic modes at Γ. One soft mode can dominate that part in a cell.", "known_error": "These weren't themselves checked against measurements. In 356 oxide cells both constants were a median 2% above those of a method in VASP, whose static constant erred by about 25% against measured oxides. That one was 1.6 to 1.8 times too high for five of nine films with much La or Zr, and only 0.4 to 0.6 of the four highest measured constants, those of Nb₂O₅, SrTa₂O₆, LaLuO₃ and a bismuth borate.", "electronic_dielectric_constant": 3.68, "static_dielectric_constant": 14.8, "mean_born_charges_e": {"Al": 2.71, "Ga": 2.9, "O": -1.98, "Zn": 2.09}}, "notes_on_the_results": {"remarks": ["1 of the 6 melts showed Bragg peaks at first, and ended amorphous only when cooled again, faster."]}, "run_times": ["r²SCAN+rVV10 relaxation, perturbation theory with a field and Allen–Feldman sums in our DFT code (98 atoms): 599 s on 16 vCPUs (AMD EPYC)."]}